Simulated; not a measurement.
{"formula": "Sc2Rh5GeSi2", "space_group": "P4/mbm", "property": "Bader charges", "method": {"name": "r²SCAN, with Bader's analysis of the density", "program": "our DFT code", "known_error": "In our tests on over 100 crystals, our DFT code's and VASP's mean charges of an element differed by 0.01 e in the median, and by about 0.3 e at most, in perchlorates, where our DFT code's match a calculation with all the electrons."}, "notes": ["Sites are numbered by element in the order of the structure's list, and are given only where an element's atoms differ by 0.05 e or more.", "A Bader charge is not an oxidation state: in a salt it's usually smaller, and in an alloy it also counts how the atoms share the space.", "Our own script averages the atoms' charges, and gives any maximum of the density on a bond between two like atoms of a non-metal or metalloid to those atoms.", "Electrons between the atoms, as in an electride, count as an atom's unless the density has a maximum there."], "values": {"mean_charges_e": {"Sc": 1.68, "Rh": -0.96, "Ge": 0.14, "Si": 0.65}, "charges_of_unlike_sites_e": {"Rh1": -1.18, "Rh2": -0.9}, "mean_basin_volumes_Å3": {"Sc": 10.3, "Rh": 18.6, "Ge": 15.3, "Si": 10.4}}, "structure": {"cell": {"a": 9.345, "c": 3.431}, "sites": [["Sc", "4g", 0.1734, 0.6734, 0], ["Rh", "2c", 0, 0.5, 0.5], ["Rh", "8j", 0.0712, 0.2075, 0.5], ["Ge", "2a", 0, 0, 0], ["Si", "4g", 0.3747, 0.8747, 0]], "relaxed_in": "r²SCAN", "starting_structure": "a calculated one from the Alexandria database"}, "ground_state": {"method": "r²SCAN", "program": "our DFT code", "energy_above_hull_meV_per_atom": 74, "magnetic_order": "none"}, "run_times": {"this_property": ["Our DFT code, r²SCAN single point with Bader charges (20 atoms, 288 k-points): 26 s on 16 vCPUs (Intel Xeon)."]}}